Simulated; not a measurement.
{"formula": "Cu2InBSe4", "space_group": "I-4", "property": "self-trapping of a carrier as a small polaron", "of": {"carrier": "electron"}, "method": {"name": "r²SCAN supercell at one k-point, searched from several distortions in PBEsol, with the carrier's self-interaction avoided by taking its energy from an orbital of the distorted, neutral cell and its forces from a run with a twentieth of it, and corrected for the cell's size", "program": "VASP 6.6.1, with our DFT code for the permittivities, and pydefect 0.10.1 for the correction", "known_error": "In 34 cases in oxides and halides, of which only three were free holes, it agreed with measurement on whether a carrier traps itself."}, "notes": ["A starting distortion around a single atom was calculated for In, and for no other element.", "Only a few of the crystal's bonds and sites were distorted, so a trap elsewhere isn't ruled out.", "The remaining notes are on the crystal's structure and ground state.", "r²SCAN puts Cu's and Ag's filled d levels too high, so such a compound's gap is typically 0.6 to 1.1 eV too narrow, and can close."], "structure": {"cell": {"a": 5.515, "c": 10.827}, "sites": [["Cu", "2a", 0, 0, 0], ["Cu", "2c", 0, 0.5, 0.25], ["In", "2b", 0, 0, 0.5], ["B", "2d", 0, 0.5, 0.75], ["Se", "8g", 0.2059, 0.2615, 0.8579]], "relaxed_in": "r²SCAN", "starting_structure": "a calculated one from the Open Quantum Materials Database"}, "values": {"trapping_energy_eV": 0.0}, "ground_state": {"method": "r²SCAN", "program": "our DFT code", "energy_above_hull_meV_per_atom": 51, "magnetic_order": "none"}, "notes_on_the_results": {"notes": ["The supercell has 48 atoms, and its images lie 10.3 Å apart. In that cell, at one mean-value k-point, away from Γ, VASP relaxed one starting distortion with PBEsol, in which it never bound the electron, and then that one with r²SCAN. In r²SCAN, at that k-point, the undistorted cell's lowest empty orbital is 57% on Se, 23% on In, 12% on Cu and 8% on B, counting only what lies within spheres about the atoms, which would miss much of it if it is s-like.", "No self-trapped electron was found. Held on a single In (one with 4 Se neighbours), it costs 0.67 eV more than a free electron at the conduction-band bottom, and is on the verge of spreading out. So the trapping energy is given as 0. A large polaron, wider than the cell, isn't ruled out."]}, "run_times": {"this_property": ["Our DFT code, r²SCAN single point (8 atoms, 4×4×4 k-mesh): 8 s on 4 vCPUs (AMD EPYC).", "Our DFT code, r²SCAN DFPT Γ-point phonons, permittivity and Born charges with their ground state (8 atoms, 128 k-points, 432-point k-mesh for the density and further k-points of its own for the field's response): 2.2 min on 16 vCPUs (AMD EPYC).", "pydefect, finite-size charge corrections: 4 s on 4 vCPUs (AMD EPYC)."]}}